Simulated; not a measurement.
{"formula": "Er2O2S", "space_group": "P-3m1", "property": "Seebeck coefficient against doping and temperature", "of": {"carriers": "electrons"}, "method": {"name": "Boltzmann equation at a constant relaxation time, on HSE06's bands without spin–orbit coupling, as our own script fitted them to its levels and r²SCAN's", "program": "Our DFT code and BoltzTraP2 26.3.1", "known_error": "In our only tests with gaps over 1 eV in r²SCAN, on three oxides and TiCoSb, whose gaps reach 2.2 eV, it fell short of all 14 measured coefficients, typically by a third. Those tests were with spin–orbit coupling."}, "notes": ["BoltzTraP2 interpolated the bands from 184 k-points that symmetry leaves distinct, and misses further points near the edges by about 1 meV.", "Each mass is that of one parabolic band with as many electrons and the same conductivity or Seebeck coefficient.", "The values without an axis are for grains of all orientations side by side.", "While one sign of carrier conducts, the coefficient depends on how the relaxation time changes with energy, and not on its length. The second set of values has scattering in proportion to the density of states, which in doped crystals missed measurements by more, nearly always falling short, and sometimes had the wrong sign.", "The highest power factor is sought among the dopings of 10¹⁷ to 10²¹ per cm³ that give the coefficient the carriers' own sign, and leave the Fermi level within 0.5 eV of the gap.", "Doping only moves the Fermi level in the static crystal's bands, which is crude at 10²¹ per cm³. Phonon drag and polarons are left out, and whether the crystal can be so doped or so heated isn't calculated.", "The remaining notes are on the crystal's structure and ground state.", "Er is calculated as trivalent, with its 4f electrons held in the core, so their moment and levels are left out. Its PAW file is pslibrary's, regenerated with an added f projector that was set by agreement with VASP.", "The gap in r²SCAN is usually too narrow, but the 4f levels that are left out, above all Pr's and Tb's, can really lie inside a wide gap, and make the real one narrower still."], "caution": "Some of these results are doubtful; see the notes after them.", "values": {"net_doping_per_cm3": [1e+18, 1e+19, 1e+20, 1e+21], "seebeck_coefficient_microvolt_per_K": {"300 K": [-504, -309, -138, -39], "600 K": [-606, -408, -220, -78], "900 K": [-666, -468, -275, -114]}, "seebeck_coefficient_with_scattering_by_density_of_states_microvolt_per_K": {"300 K": [-442, -249, -89, -15], "600 K": [-540, -343, -161, -31], "900 K": [-597, -399, -208, -52]}, "seebeck_coefficient_by_axis_microvolt_per_K": {"a": {"300 K": [-503, -308, -138, -38], "600 K": [-604, -407, -218, -75], "900 K": [-662, -464, -271, -108]}, "c": {"300 K": [-505, -310, -140, -42], "600 K": [-610, -412, -224, -87], "900 K": [-674, -476, -284, -128]}}, "conductivity_over_relaxation_time_1e18_per_ohm_m_s": {"300 K": [0.044, 0.44, 4.3, 38], "600 K": [0.042, 0.42, 4.2, 37], "900 K": [0.04, 0.4, 4.0, 35]}, "conductivity_over_relaxation_time_by_axis_1e18_per_ohm_m_s": {"a": {"300 K": [0.048, 0.48, 4.7, 40], "600 K": [0.046, 0.45, 4.5, 38], "900 K": [0.043, 0.42, 4.2, 36]}, "c": {"300 K": [0.037, 0.37, 3.7, 34], "600 K": [0.036, 0.36, 3.6, 34], "900 K": [0.035, 0.35, 3.5, 33]}}, "fermi_level_above_the_conduction_band_bottom_eV": {"300 K": [-0.08, -0.02, 0.06, 0.28], "600 K": [-0.23, -0.11, 0.03, 0.27], "900 K": [-0.4, -0.22, -0.03, 0.25]}, "conductivity_mass_in_electron_masses": {"300 K": [0.64, 0.64, 0.65, 0.74], "600 K": [0.66, 0.66, 0.67, 0.76], "900 K": [0.7, 0.7, 0.71, 0.81]}, "seebeck_mass_in_electron_masses": {"300 K": [1.1, 1.1, 1.2, 1.3], "600 K": [1.2, 1.2, 1.2, 1.4], "900 K": [1.3, 1.3, 1.3, 1.4]}, "highest_power_factor_over_relaxation_time_1e10_W_per_m_K2_s": {"300 K": 8.5, "600 K": 25, "900 K": 46}, "doping_at_that_power_factor_per_cm3": {"300 K": 2e+20, "600 K": 4e+20, "900 K": 8e+20}, "seebeck_coefficient_at_that_power_factor_microvolt_per_K": {"300 K": -108, "600 K": -127, "900 K": -129}, "gap_of_these_bands_eV": 4.16}, "structure": {"cell": {"a": 3.739, "c": 6.522}, "sites": [["Er", "2d", "1/3", "2/3", 0.2836], ["O", "2d", "1/3", "2/3", 0.6289], ["S", "1a", 0, 0, 0]], "relaxed_in": "r²SCAN", "starting_structure": "a calculated one from the Materials Project"}, "ground_state": {"method": "r²SCAN", "program": "our DFT code", "energy_above_hull_meV_per_atom": 0, "magnetic_order_without_4f_moments": "none"}, "notes_on_the_results": {"notes": ["The bands are r²SCAN's, corrected by a fit to HSE06's own levels at 60 k-points. Near the edges the fit misses a point that is left out of it by about 1 meV, on average.", "The bands have a gap of 4.16 eV, against a gap of 3.45 eV in r²SCAN. The 4f electrons of Er are held in the core. That leaves out their moments, which would scatter the carriers, and their levels, which may lie in the gap and trap them.", "Within 0.3 eV of their bottom, the conduction bands have minima at K (2 valleys) and at Γ (one valley, 0.06 eV higher). Valleys with a barrier of under 15 meV between them count as one.", "These bands leave out spin–orbit coupling, which our DFT code can't give with the PAW files that we made to hold 4f in the core. It would change the coefficient wherever it splits or moves a band's edge. In VASP's r²SCAN, the bands have a gap of 3.37 eV with it, and a gap of 3.45 eV without."]}, "run_times": {"this_property": ["Our DFT code, r²SCAN single point with band energies, 5 runs (5 atoms, 144 k-points): from 6 s (bands at 12 k-points) to 9 s (bands at 69 k-points) on 4 vCPUs (AMD EPYC), summing to 38 s.", "Gaussian-process model of a hybrid's correction to the bands, 3 runs: 1 to 2 s each on 4 vCPUs (AMD EPYC), summing to 4 s.", "Our DFT code, HSE06 single point with band energies, 2 runs (5 atoms, 75 k-points, light settings): 71 s (bands at 28 k-points) and 95 s (bands at 20 k-points) on 16 vCPUs (AMD EPYC).", "BoltzTraP2, band interpolation and Boltzmann transport (5 atoms, 4 bands, 184 irreducible k-points): 8 s on 4 vCPUs (AMD EPYC).", "BoltzTraP2, band interpolation and search for valleys (5 atoms, 4 bands, 184 irreducible k-points): 4 s on 4 vCPUs (AMD EPYC).", "Together these used 48 vCPU-minutes."]}}